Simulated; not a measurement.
{"formula": "Ca4RhGe", "space_group": "C2/c", "property": "orbital make-up of the electronic states", "method": {"name": "r²SCAN, with Löwdin's projections of the states", "program": "our DFT code", "known_error": "In our tests on 61 crystals, our DFT code and VASP agreed within 0.05 eV on a centre and 1 point on a share nine times in ten, but another choice of orbitals often changes a share by 10 to 60% of itself, and typically moves a centre by 0.1 eV, or by 0.3 for an early metal's d and 0.7 for a metal's p."}, "notes": ["Our DFT code projects the states on free atoms' orbitals, made orthogonal by Löwdin's method, and our own script averages over energy, so counts and shares are approximate.", "A shell's centre is the mean energy of the middle 80% of its filled states, over all its element's atoms, and its marks are the means around their 10% and 90% points. Its count includes its share of the bonds, so a formally empty shell has one too.", "Energies are from the Fermi level, and states are counted down to −12 eV, or −17 for Ge 4s and Ge 4p. A shell may have gaps between its marks, so its centre is a mean and needn't be a level. Weight in a distant band can pull a mark far out, and the centre too.", "Densities of states are of both spins, and are converged to about 5%, except beside narrow peaks and in dips. Those at the Fermi level are averaged over about 0.1 eV, so beside a steep edge they take in its tail.", "The rest of the states lies in shells that aren't named, such as most elements' outer s, or in no orbital, as between the atoms. Most metals' empty p shells aren't projected on, so their neighbours' counts and shares take in part of that weight.", "The empty d shell of Ca is projected on for the shares, and not for the counts.", "The d shell of Ca is wide enough to take in part of the neighbours' states, so its weight at the Fermi level can be too high."], "caution": "The crystal's structure or ground state is in some doubt; see the notes after the results.", "values": {"filled_shells": {"Rh 4d": {"electrons_per_atom": 9.0, "centre_eV": -1.88, "lower_mark_eV": -2.5, "upper_mark_eV": -1.1}, "Ge 4s": {"electrons_per_atom": 1.8, "centre_eV": -7.95, "lower_mark_eV": -8.1, "upper_mark_eV": -5.8}, "Ge 4p": {"electrons_per_atom": 4.3, "centre_eV": -1.57, "lower_mark_eV": -2.7, "upper_mark_eV": -0.7}}, "states_at_the_fermi_level_per_eV_per_atom": 0.48, "mean_states_per_eV_per_atom_in_ranges_from_the_fermi_level": {"−1.5 to 0 eV": 0.71, "−0.3 to 0 eV": 0.48, "0 to 0.3 eV": 0.44, "0 to 1.5 eV": 0.68}, "shares_at_the_fermi_level_percent": {"Ca 3d": 44, "Ge 4p": 15, "Rh 4d": 6, "Ge 4s": 1, "the rest": 34}, "states_at_the_fermi_level_per_eV_per_atom_of_its_element": {"Ca 3d": 0.32, "Rh 4d": 0.18, "Ge 4s": 0.02, "Ge 4p": 0.43}}, "structure": {"cell": {"a": 9.203, "b": 13.566, "c": 6.383, "beta": 121.66}, "sites": [["Ca", "8f", 0.1223, 0.1751, 0.0855], ["Ca", "8f", 0.2066, 0.4427, 0.279], ["Rh", "4e", 0, 0.0037, 0.25], ["Ge", "4e", 0, 0.6368, 0.25]], "relaxed_in": "r²SCAN", "starting_structure": "a calculated one from the Alexandria database"}, "ground_state": {"method": "r²SCAN", "program": "our DFT code", "energy_above_hull_meV_per_atom": 48, "magnetic_order": "ferromagnetic", "kind_of_order_is_decided_in_this_method": false}, "notes_on_the_results": {"notes": ["Within 1.5 eV of the Fermi level the density of states, per eV and atom and averaged over about 0.1 eV, is highest (1.45) at −1.10 eV. It stays above half of that from −2.78 to −0.93 eV, which reaches beyond those 1.5 eV. Within 1.5 eV of the Fermi level it is lowest (0.19) at −0.75 eV.", "The remaining notes are on the crystal's structure and ground state.", "The magnetic order is undecided, since no order with opposed spins was tried. DFT often gives a metal weak moments that the real one lacks, so this one's may not be real."]}, "run_times": {"this_property": ["Our DFT code, r²SCAN single point with density of states, 2 runs (12 atoms, 6×6×6 k-mesh, 12×12×12 k-mesh for the density of states, spin-polarised): 3.2 to 3.5 min each on 16 vCPUs (AMD EPYC).", "Of these, the runs added for the analysis of the shells (methods run: r²SCAN) used 55 vCPU-minutes.", "Of these, the runs added for the analysis of the Fermi level (methods run: r²SCAN) used 51 vCPU-minutes.", "A calculation may also rest on runs that weren't added for it."]}}